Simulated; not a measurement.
{"formula": "Nb5CrRu4", "space_group": "P4/mmm", "property": "Mössbauer parameters", "of": {"nucleus": "99Ru"}, "method": {"name": "r²SCAN", "program": "dft", "known_error": "In our tests its isomer shifts missed 11 measured ones by 0.06 mm/s on average, of a range of 1.9."}, "notes": ["The parameters are for atoms at rest. Velocities are for the γ ray of 89.4 keV. The coupling is eQVzz, for the excited level's tabulated quadrupole moment Q of +231 mb (Stone, IAEA, INDC(NDS)-0833, 2021). A site's number counts its element's sites in the structure's order.", "The hyperfine field rests on the calculated magnetic order, leaves out its orbital and dipolar parts, which can be as large, and isn't given as a value. In our tests on two oxides, with parallel spins, it was 0.9 and 2.9 times the measured one.", "The isomer shift is against Ru metal, from the density at the nucleus by a straight line that is fitted to the measured shifts of 11 sites. Four of those are complex ions, which we calculated in salts of our own choice. We haven't compared this nucleus's calculated couplings with measured ones.", "The gradients are those of the magnetic state, whose order, uneven filling of the orbitals or slight distortion can give a site a gradient or an asymmetry that the structure's symmetry forbids.", "The remaining notes are on the crystal's structure and ground state.", "r²SCAN puts the magnetic metals Cr, Fe and Co too low in energy beside many of their compounds, so one that has been made can seem unstable, most of all where that element is among its competing phases."], "caution": "Some of these results are doubtful; see the notes after them.", "structure": {"cell": {"a": 3.097, "c": 16.285}, "sites": [["Nb", "1a", 0, 0, 0], ["Nb", "2g", 0, 0, 0.2055], ["Nb", "2g", 0, 0, 0.4081], ["Cr", "1d", 0.5, 0.5, 0.5], ["Ru", "2h", 0.5, 0.5, 0.1137], ["Ru", "2h", 0.5, 0.5, 0.3056]], "relaxed_in": "r²SCAN", "starting_structure": "a calculated one from the Alexandria database"}, "values": {"sites": {"Ru1": {"isomer_shift_mm_per_s": 0.02, "quadrupole_coupling_mm_per_s": -0.23, "Vzz_1e21_V_per_m2": -2.94, "asymmetry": 0, "Vzz_axis": "along c", "contact_hyperfine_field_T": null}, "Ru2": {"isomer_shift_mm_per_s": 0.04, "quadrupole_coupling_mm_per_s": -0.03, "contact_hyperfine_field_T": null}}, "mean_isomer_shift_mm_per_s": 0.03}, "ground_state": {"method": "r²SCAN", "program": "dft", "energy_above_hull_meV_per_atom": 66, "magnetic_order": "ferromagnetic", "kind_of_order_is_decided_in_this_method": false}, "notes_on_the_results": {"notes": ["At Ru1 the calculation gives a contact hyperfine field of −1.8 T, counted as positive along the crystal's net spin moment.", "At Ru2, a coarser mesh of k-points changes the quadrupole coupling by 0.01 mm/s.", "So its gradient, in 10²¹ V/m², isn't given as a value: Vzz = −0.43 along c and η = 0.", "At Ru2 the calculation gives a contact hyperfine field of +2.9 T, counted as positive along the crystal's net spin moment.", "By Löwdin's projections, Ru1's d orbitals hold 7.29 electrons, and dxy + dx²−y² − (dxz + dyz)/2 − dz² is −0.07, with z along the axis of Vzz; Ru2's d orbitals hold 7.31 electrons, and dxy + dx²−y² − (dxz + dyz)/2 − dz² is +0.04, with z along the axis of Vzz. These counts move charge from anions to cations, so they compare only between sites with like neighbours, and to about 0.03 electron. A positive imbalance makes Vzz more positive, but uneven p orbitals, which aren't counted, often outweigh it.", "The remaining notes are on the crystal's structure and ground state.", "The magnetic order is undecided, since the lowest states are too close to rank with confidence. DFT often gives a metal weak moments that the real one lacks, so this one's may not be real."]}, "run_times": {"this_property": ["r²SCAN single point with electric field gradients, 2 runs (10 atoms, spin-polarised): 58 s (1,350 k-points) and 1.7 min (2,646 k-points) on 16 vCPUs (AMD EPYC).", "r²SCAN single point (10 atoms, 576 k-points, spin-polarised): 30 s on 16 vCPUs (AMD EPYC).", "Together these used 51 vCPU-minutes."]}}